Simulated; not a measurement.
{"formula": "Rb2Li14Pb3O14", "space_group": "Immm", "property": "effective masses", "method": {"name": "r²SCAN without spin–orbit coupling or phonons, as the bare bands' conductivity masses, averaged over each edge's carriers at 300 K", "program": "The DFT code and BoltzTraP2 26.3.1", "known_error": "We have no test on bands as narrow as its holes', whose masses depend strongly on the functional, and whose real carriers often hop as small polarons, while in our tests the electrons' masses of 12 semiconductors were 8% off HSE06's."}, "notes": ["A carrier's mass is the harmonic mean over directions.", "The distance to the next band is the least at one k-point, among the states within 0.1 eV of the edge.", "Coordinates of k are in the reciprocal axes of the conventional cell.", "The remaining notes are on the crystal's structure and ground state.", "The gap in r²SCAN is typically 20 to 30% too narrow, by our tests."], "values": {"electron_mass_mₑ": 0.6, "electron_masses_by_direction_mₑ": {"along a": 0.45, "along b": 0.7, "along c": 0.74}, "electron_density_of_states_mass_mₑ": 0.59, "effective_density_of_conduction_states_at_300_K_per_cm3": 1.1e+19, "conduction_bottom_at": "Γ", "distance_to_the_next_conduction_band_eV": 1.02, "hole_mass_mₑ": 4.1, "hole_masses_by_direction_mₑ": {"along a": 2.3, "along c": 5.5, "along b": 8.1}, "hole_density_of_states_mass_mₑ": 6.3, "effective_density_of_valence_states_at_300_K_per_cm3": 3.9e+20, "valence_top_at": "zone-boundary point k = (0.5, 0.5, 0.5)", "distance_to_the_next_valence_band_eV": 0.0}, "structure": {"cell": {"a": 7.27, "b": 7.958, "c": 12.837}, "sites": [["Rb", "4e", 0.2671, 0, 0], ["Li", "4g", 0, 0.3421, 0], ["Li", "8l", 0, 0.3547, 0.2688], ["Li", "16o", 0.2273, 0.344, 0.1345], ["Pb", "2c", 0.5, 0.5, 0], ["Pb", "4i", 0, 0, 0.228], ["O", "4f", 0.2048, 0.5, 0], ["O", "8l", 0, 0.187, 0.3728], ["O", "8l", 0, 0.2184, 0.1289], ["O", "8m", 0.2915, 0, 0.2497]], "relaxed_in": "r²SCAN", "starting_structure": "a calculated one from the Materials Project"}, "ground_state": {"method": "r²SCAN", "program": "dft", "energy_above_hull_meV_per_atom": 0, "magnetic_order": "none"}, "run_times": {"this_property": ["r²SCAN single point with band energies, 5 runs (33 atoms, 32 k-points): from 10 s (bands at 33 k-points) to 42 s (bands at 320 k-points) on 16 vCPUs (AMD EPYC), summing to 2.5 min.", "BoltzTraP2, band interpolation and Boltzmann transport (33 atoms, 11 bands, 429 irreducible k-points): 7 s on 4 vCPUs (AMD EPYC).", "Together these used 41 vCPU-minutes."]}}